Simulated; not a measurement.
{"what": "The passage of one O atom through graphene with a divacancy whose 4 rim atoms each carry one H.", "series": ["Non-metal atoms through graphene with a divacancy whose 4 rim atoms each carry one H (the atom changes)", "O atoms through openings in graphene (the opening changes)"], "method": "Plane-wave PAW DFT in VASP 6.6.1, with Gaussian smearing of 0.05 eV, and a correction of the energy for the cell's dipole. Structures, and every value that names no other method, are from r²SCAN+rVV10 on a shifted 2×2 k-mesh, at its own lattice constant. Structures, paths and vibrations are on quicker settings (450 eV, coarser grids and softer datasets), and the values under energies are single points at 500 eV. At each minimum and top the next lower total moment was tried too. So was the next higher, if the free guest and the empty sheet have that much, if moments were opposed, or if the gap for turning a spin was under 1.2 eV. Where a low-lying state had two or more unpaired electrons on separate atoms, one start with those opposed was tried as well. The values of HSE06+D3(BJ), rev-vdW-DF2, RPBE+D3(0) are single points at those structures, from r²SCAN+rVV10's lowest spin state and any of another total within 0.4 eV, and not their own minima or saddles. D3 is added by the library dftd3, with no three-body term. Each value under energies includes the change that r²SCAN+rVV10 gave on a shifted 4×4 k-mesh. The periodic cell is neutral, with one guest, and the sheet free-standing, with no substrate or field. Spin is collinear, with no spin–orbit coupling. Energies are static, with no zero-point or thermal terms, except where they say so.", "search": "The learned potential PET-MAD-S 1.6 proposed the structures: it dropped the atom on up to ten spots of each face (or of one, where they're alike) and put it at 16 random places in the sheet, all within 2.5 Å of the defect's middle, and relaxed 3 ways through, of which 1 had its minima relaxed in DFT. The minima and tops given here were then relaxed in r²SCAN+rVV10, with every atom free and the cell fixed, by our own optimiser. A hop's images were roughly relaxed across it, each with a spring to its proposed place, and its saddle was then converged with no spring. A saddle's order was tested only in the guest's own vibrations. The atom was also dropped into the widest channel in r²SCAN+rVV10 itself, and straight over the potential's best landing if that lay within the sheet and no other drop had reached it. The path is the lowest over all those hops, which may be joined through copies by symmetry. Hops that looked far lower than the highest weren't climbed. No path was tried on which the atom stays behind in place of one of the sheet's, or carries one away, so a lower route may exist.", "lab_check": "This kind missed its only measured barrier: r²SCAN+rVV10 gives 4.2 eV for H through flat graphene, four times the 1.0 eV that one lab infers for it (Sun et al., arXiv:1912.09220), perhaps of another process. H's binding to graphene is within 3% of a value inferred from its lifetime on graphite, and Si's bond in graphene's vacancy within 4% of its imaged length. Six of seven observed sites or moments are right. The exception is H on h-BN, which is seen on B in a thin film, and here rests unbonded. Nothing is checked for the chalcogenides, or for a barrier at a defect.", "known_errors": "The search can miss a lower path or minimum. Two random cases that were searched again, harder and from another seed, gave the same within 1 meV, which is too few to say how often. The cell's size is still untested for atoms. The other functionals are at the main one's lattice constant, so part of their spread is strain. In graphene and h-BN, RPBE gains about 0.8 eV for each Å by which the sheet's bonds lengthen in all, which can be most of a low barrier, and rev-vdW-DF2 a third of that. ", "definitions": "A minimum counts if the guest has pulled none of the sheet's atoms from its place and lies within 3.3 Å of the defect's axis, or else only where no other was found. A landing is the lowest such one that an atom dropped from that side relaxed into, which can lie within the sheet, or any lower one on the paths at over 0.5 Å from the middle on that side, if the way from there has the same top. A barrier is the path's top over that landing, so it leaves out the energy to get away again afterwards. The binding energy is the free atom's and the empty sheet's, less that of the deepest minimum that counts, which needn't lie on the path. A height is over the sheet's middle plane, as that lies about the atom. ", "empty_sheet": {"cell": "C70H4", "lattice_constant_A": 2.456, "faces_are_alike": true, "widest_straight_channel_radius_to_the_nuclei_A": 1.35, "buckling_A": 1.18, "cell_moment_muB": 0, "about": "It was relaxed from the lowest form that an earlier search, in our DFT code, had found from starts near the plain cut. One whose atoms have hopped to other sites could be lower.", "largest_move_as_the_opening_relaxed_A": 1.49}, "free_atom_moment_muB": {"r²SCAN+rVV10": 2.0, "HSE06+D3(BJ)": 2.0, "rev-vdW-DF2": 2.0, "RPBE+D3(0)": 2.0}, "outcome": "A trap lies on the path, out of which the atom has to climb about 1.3 eV in r²SCAN+rVV10, more than the barrier from above. In r²SCAN+rVV10 the top lies 1.5 eV under the free atom, so the barrier and any rate are only those of moving between two bound sites, and not of getting free.", "energies": {"barrier_from_above_eV": {"r²SCAN+rVV10": 1.12, "HSE06+D3(BJ)": 1.4, "rev-vdW-DF2": 0.91, "RPBE+D3(0)": 0.85}, "binding_energy_eV": {"r²SCAN+rVV10": 2.76, "HSE06+D3(BJ)": 2.6, "rev-vdW-DF2": 2.95, "RPBE+D3(0)": 2.47}, "top_over_the_free_atom_eV": {"r²SCAN+rVV10": -1.5, "HSE06+D3(BJ)": -1.09, "rev-vdW-DF2": -2.03, "RPBE+D3(0)": -1.66}, "top_over_the_deepest_minimum_eV": {"r²SCAN+rVV10": 1.26, "HSE06+D3(BJ)": 1.51, "rev-vdW-DF2": 0.92, "RPBE+D3(0)": 0.81}, "deepest_minimum_over_half_a_molecule_of_O₂_eV": {"r²SCAN+rVV10": 0.05, "HSE06+D3(BJ)": 0.08, "rev-vdW-DF2": 0.11, "RPBE+D3(0)": 0.41}, "top_over_half_a_molecule_of_O₂_eV": {"r²SCAN+rVV10": 1.31, "HSE06+D3(BJ)": 1.59, "rev-vdW-DF2": 1.03, "RPBE+D3(0)": 1.22}, "deepest_minimum_over_an_adatom_on_the_perfect_sheet_eV": {"r²SCAN+rVV10": -0.97, "HSE06+D3(BJ)": -1.0, "rev-vdW-DF2": -0.77, "RPBE+D3(0)": -0.65}, "top_over_an_adatom_on_the_perfect_sheet_eV": {"r²SCAN+rVV10": 0.3, "HSE06+D3(BJ)": 0.51, "rev-vdW-DF2": 0.15, "RPBE+D3(0)": 0.16}}, "agreement": {"barrier_from_above": "The 4 functionals span 0.55 eV (49% of r²SCAN+rVV10's value), and agree on the sign.", "binding_energy": "The 4 functionals span 0.48 eV (17% of r²SCAN+rVV10's value), and agree on the sign.", "top_over_the_free_atom": "The 4 functionals span 0.94 eV (63% of r²SCAN+rVV10's value), and agree on the sign.", "note": "At the top the sheet's bonds are 0.32 Å longer in all than at the landing. By a fit across our cases, that alone lowers RPBE+D3(0)'s value by about 0.3 eV, as the sheet isn't at its own lattice constant, so the spread here isn't that of the fully relaxed methods."}, "the_guest's_vibrations_per_cm": {"about": "Harmonic, and negative where imaginary. The sheet is held still, so the top's lowest, which is taken as the one along the path, can be real. Those under about 100, or 200 for H, are within the noise.", "at_the_landing_from_above": [383, 462, 705], "at_the_top": [204, 349, 789]}, "what_zero_point_energy_would_add_to_the_barrier_eV": -0.03, "landing_from_above": {"height_A": 1.27, "nearest_neighbours_A": {"C": [1.45, 1.51]}, "moment_in_the_guest's_paw_sphere_muB": 0.0, "guest_bader_charge_e": -0.85, "largest_move_of_a_sheet_atom_A": 0.4, "cell_moment_muB": 0}, "deepest_minimum": {"height_A": 0.52, "nearest_neighbours_A": {"C": [1.45, 1.47]}, "moment_in_the_guest's_paw_sphere_muB": 0.03, "guest_bader_charge_e": -1.05, "largest_move_of_a_sheet_atom_A": 1.42, "cell_moment_muB": {"r²SCAN+rVV10": 2.0, "HSE06+D3(BJ)": 2.0, "rev-vdW-DF2": 1.74, "RPBE+D3(0)": 1.96}}, "top_of_the_path": {"height_A": 0.92, "nearest_neighbours_A": {"C": [1.38]}, "moment_in_the_guest's_paw_sphere_muB": 0.0, "guest_bader_charge_e": -1.01, "largest_move_of_a_sheet_atom_A": 1.13, "cell_moment_muB": 0, "energy_of_deforming_the_sheet_alone_eV": 2.09}, "lower_minimum_with_an_atom_of_the_sheet_out_of_its_place": {"under_the_deepest_that_counts_on_the_quicker_settings_eV": 1.47, "height_A": 1.38, "from_the_axis_A": 1.1, "nearest_neighbours_A": {"H": [0.97], "C": [1.36]}, "sheet_bonds_opened": ["C–H from 1.08 to 1.91 Å"]}, "path": {"about": "From above to below, in r²SCAN+rVV10 on the quicker settings and the coarser mesh. Energies count from the landing from above, and the images' include the smearing's entropy. Images are only roughly relaxed, on springs, and can lie a few per cent over a saddle. Of two humps in a hop that mirror each other only one was climbed.", "steps": [{"minimum_eV": 0.0, "height_A": 1.27, "nearest_neighbours_A": {"C": [1.45, 1.51]}}, {"hop": "climbed", "top_eV": 1.1, "images_height_A": [1.27, 1.22, 0.92, 0.88, 0.52], "images_eV": [0.0, 0.36, 1.1, 0.54, -0.2], "images_cell_moment_muB": [0.0, 0.0, 0.0, 2.0, 2.0]}, {"minimum_eV": -0.2, "height_A": 0.52, "nearest_neighbours_A": {"C": [1.45, 1.47]}}, {"hop": "climbed", "top_eV": -0.15, "images_height_A": [0.52, 0.27, 0.0, -0.27, -0.52], "images_eV": [-0.2, -0.17, -0.15, -0.17, -0.2], "images_cell_moment_muB": [2.0, 2.0, 2.0, 2.0, 2.0]}, {"minimum_eV": -0.2, "height_A": -0.52, "nearest_neighbours_A": {"C": [1.45, 1.47]}}, {"hop": "a copy of another by symmetry", "top_eV": 1.1, "images_height_A": [-0.52, -0.88, -0.92, -1.22, -1.27], "images_eV": [-0.2, 0.54, 1.1, 0.36, 0.0], "images_cell_moment_muB": [2.0, 2.0, 0.0, 0.0, 0.0]}, {"minimum_eV": 0.0, "height_A": -1.27, "nearest_neighbours_A": {"C": [1.45, 1.51]}}], "crosses_this_far_from_the_axis_A": 0.8}, "structures": {"about": "Cartesian positions in Å, from r²SCAN+rVV10, of the guest and then of 24 of the sheet's atoms about its way.", "cell": [[14.737, 0.0, 0.0], [-7.368, 12.762, 0.0], [0.0, 0.0, 14.0]], "empty": ["C -1.83 2.49 0.25", "C -0.62 1.86 0.59", "C -1.84 3.91 0.17", "C 0.62 -1.86 -0.59", "C 1.83 -2.49 -0.25", "C 1.92 0.40 0.59", "C 3.07 -0.34 0.25", "C 0.61 2.52 0.53", "C 1.87 1.79 0.53", "C 0.62 3.92 0.31", "C 3.05 -1.76 0.00", "C -4.30 -0.36 -0.17", "C -4.31 -1.78 -0.21", "C -3.08 -2.50 -0.31", "C -3.07 0.34 -0.25", "C -1.92 -0.40 -0.59", "C -3.05 1.76 0.00", "C -0.62 -3.92 -0.31", "C -1.87 -1.79 -0.53", "C -0.61 -2.52 -0.53", "H -1.03 0.14 -0.87", "H -0.64 0.82 0.87", "H 1.03 -0.14 0.87", "H 0.64 -0.82 -0.87"], "landing_from_above": ["O -1.50 -1.02 1.04", "C -1.83 2.50 0.36", "C -0.62 1.89 0.72", "C -1.84 3.91 0.20", "C 0.61 -1.88 -0.64", "C 1.84 -2.50 -0.34", "C 1.91 0.39 0.54", "C 3.06 -0.34 0.18", "C 0.61 2.53 0.57", "C 1.87 1.79 0.52", "C 0.62 3.92 0.31", "C 3.05 -1.77 -0.08", "C -4.30 -0.34 -0.11", "C -4.29 -1.78 -0.16", "C -3.10 -2.51 -0.20", "C -3.10 0.38 -0.08", "C -1.84 -0.35 -0.20", "C -3.07 1.77 0.14", "C -0.61 -3.95 -0.34", "C -1.82 -1.81 -0.21", "C -0.58 -2.55 -0.52", "H -1.03 0.17 -0.69", "H -0.62 0.89 1.10", "H 1.02 -0.15 0.82", "H 0.60 -0.83 -0.89"], "deepest_minimum": ["O -0.80 0.30 0.58", "C -1.89 2.48 0.22", "C -0.70 1.74 0.75", "C -1.86 3.88 0.15", "C 0.64 -1.86 -0.47", "C 1.85 -2.50 -0.19", "C 1.96 0.36 0.56", "C 3.10 -0.36 0.20", "C 0.63 2.43 0.41", "C 1.87 1.75 0.39", "C 0.61 3.84 0.25", "C 3.08 -1.79 0.00", "C -4.29 -0.35 -0.15", "C -4.28 -1.78 -0.16", "C -3.03 -2.47 -0.19", "C -3.10 0.38 -0.14", "C -1.77 -0.25 -0.37", "C -3.09 1.78 0.02", "C -0.61 -3.92 -0.18", "C -1.81 -1.77 -0.28", "C -0.60 -2.50 -0.33", "H -1.42 0.03 -1.38", "H -0.78 1.84 1.85", "H 1.10 -0.17 0.94", "H 0.65 -0.83 -0.77"], "top_of_the_path": ["O -0.95 -0.22 0.80", "C -1.83 2.49 0.48", "C -0.62 1.94 1.02", "C -1.83 3.89 0.21", "C 0.62 -1.86 -0.58", "C 1.82 -2.49 -0.26", "C 1.91 0.39 0.61", "C 3.06 -0.34 0.26", "C 0.62 2.52 0.63", "C 1.87 1.79 0.57", "C 0.62 3.90 0.26", "C 3.05 -1.76 -0.01", "C -4.28 -0.35 -0.11", "C -4.29 -1.77 -0.25", "C -3.06 -2.50 -0.37", "C -3.07 0.36 -0.03", "C -1.76 -0.33 -0.31", "C -3.05 1.74 0.26", "C -0.62 -3.94 -0.38", "C -1.85 -1.82 -0.51", "C -0.62 -2.54 -0.55", "H -1.31 0.15 -1.21", "H -0.65 1.30 1.89", "H 0.99 -0.12 0.86", "H 0.63 -0.82 -0.87"]}, "run_times": ["r²SCAN+rVV10 relaxations of the perfect sheet's unit in VASP, at eight lattice constants (2 atoms): 292 s on 8 vCPUs (AMD EPYC).", "r²SCAN+rVV10 relaxation in VASP, with any trials of other spin states, 9 runs (74 to 75 atoms): 1,056 to 10,358 s each on 16 vCPUs (AMD EPYC, Intel Xeon).", "a search for resting places and paths, by the learned potential PET-MAD-S 1.6 (75 atoms): 1,413 s on 8 vCPUs (AMD EPYC).", "r²SCAN+rVV10 relaxation of one image across its path, in VASP, 6 runs (75 atoms): 1,003 to 3,656 s each on 16 vCPUs (AMD EPYC, Intel Xeon).", "r²SCAN+rVV10 search for the lowest crossing of two spin states, in VASP (75 atoms): 17,615 s on 16 vCPUs (AMD EPYC).", "r²SCAN+rVV10 search for a saddle in VASP, with the guest's vibrations and any trials of other spin states there, 2 runs (75 atoms): 8,482 to 8,825 s each on 16 vCPUs (AMD EPYC).", "single points in VASP, with any trials of other spin states, by r²SCAN+rVV10, rev-vdW-DF2, RPBE+D3(0), 4 runs (74 to 75 atoms): 4,362 to 17,041 s each on 16 vCPUs (AMD EPYC).", "single points in VASP, with any trials of other spin states, by r²SCAN+rVV10, HSE06+D3(BJ), 4 runs (74 to 75 atoms): 1,731 to 8,166 s each on 32 vCPUs (AMD EPYC).", "single points in VASP, with any trials of other spin states, by r²SCAN+rVV10 (74 atoms): 1,307 s on 16 vCPUs (AMD EPYC).", "the guest's vibrations by finite differences, in r²SCAN+rVV10, in VASP (75 atoms): 755 s on 16 vCPUs (Intel Xeon).", "single points in VASP, with any trials of other spin states, by r²SCAN+rVV10, rev-vdW-DF2, RPBE+D3(0), 2 runs (1 to 2 atoms): 398 to 596 s each on 8 vCPUs (AMD EPYC).", "single points in VASP, with any trials of other spin states, by r²SCAN+rVV10, HSE06+D3(BJ), 2 runs (1 to 2 atoms): 380 to 462 s each on 8 vCPUs (AMD EPYC).", "single points in VASP, with any trials of other spin states, by r²SCAN+rVV10 (1 atoms): 135 s on 8 vCPUs (AMD EPYC).", "r²SCAN+rVV10 relaxation in VASP, with any trials of other spin states (2 atoms): 500 s on 8 vCPUs (AMD EPYC)."]}